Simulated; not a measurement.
{"series": "on α-cristobalite SiO₂(101) with 4.9 single silanols per nm²: first SiH₂I₂ binds at O–H and loses I as HI; and in this step H₂O replaces the grafted group's I with OH, releasing HI, with or without a helper, whose own adsorption counts in energies from the gas", "what_changes": "the helping molecule", "about": "These values are gathered from the members' own records, and the series may have further members that aren't given here. A pair of members is compared in the methods that have both. The methods disagree on it if two put it in opposite orders, each by more than any stated margin, and it's otherwise too close to tell if one is within that margin. Signs are counted likewise. A percentage is null where the mean size is within the margin. Agreement between methods doesn't show that they're right.", "quantities": [{"quantity": "the barrier from the lowest earlier minimum on the surface to the saddle, in eV", "methods_and_checks": ["Plane-wave PAW DFT on slabs in the DFT code, with no zero-point terms. A learned potential proposed the structures, r²SCAN+rVV10 converged them, and any other method is a single point on those. This sort of step missed our check against measurements. Against 4 measured apparent activation energies, of silanes with silica's OH and of water with Al–CH₃, with zero-point terms added, r²SCAN+rVV10 was off by 0.27 eV on average (31% of their mean size), and too low in 2. On the same structures the error was 0.26 eV (30%) in HSE06-D3(BJ), 0.28 eV (33%) in rev-vdW-DF2, 0.48 eV (56%) in RPBE. Of 5 differences over 0.3 eV between those cases, r²SCAN+rVV10 had the right sign in 3, and was off by 0.45 eV (55%) on average. One reference was measured in supercritical CO₂, and one is our slope through two measured rates. No barrier of a metal precursor, or on a nitride, was checked. As a rough test of energies, one molecule's ligand exchanges in r²SCAN+rVV10 released this share of a whole cycle's measured heat, which includes the film's condensation: 72% for Al₂O₃. RPBE has no dispersion term, so can put a state that dispersion binds, as it does a large adsorbed molecule, far too high. The methods' agreement is therefore also counted without it. A value “on a cluster” is a hybrid's on the slab, corrected to the named method on a cluster that is cut from it, and so isn't independent of that hybrid's."], "members": [{"member": "none", "r²SCAN+rVV10": 0.56, "CCSD(T) on a cluster": 0.68, "HSE06-D3(BJ)": 0.6, "rev-vdW-DF2": 0.6, "RPBE": 0.77, "ωB97M-V": 0.61}, {"member": "one H₂O from the gas, which passes the proton on", "note": "Its own record lists a doubt. Its barrier is out of a deeper well, in which a bond has already changed.", "r²SCAN+rVV10": 0.69, "CCSD(T) on a cluster": 0.78, "HSE06-D3(BJ)": 0.75, "rev-vdW-DF2": 0.68, "RPBE": 0.9, "ωB97M-V": 0.69}], "agreement": {"margin": 0.03, "all methods but CCSD(T) on a cluster and RPBE": {"on_each_member's_sign": {"agree": 2, "disagree": 0}, "on_each_pair's_order": {"agree": 1, "disagree": 0}}, "all methods": {"on_each_member's_sign": {"agree": 2, "disagree": 0}, "on_each_pair's_order": {"agree": 1, "disagree": 0}}, "HSE06-D3(BJ) against r²SCAN+rVV10": {"on_each_member's_sign": {"agree": 2, "disagree": 0}, "on_each_pair's_order": {"agree": 1, "disagree": 0}, "mean_difference": 0.05, "mean_absolute_difference_as_percent_of_the_mean_size": 8.0, "mean_absolute_difference_in_changes_between_members_as_percent_of_their_mean_size": 15.4}, "rev-vdW-DF2 against r²SCAN+rVV10": {"on_each_member's_sign": {"agree": 2, "disagree": 0}, "on_each_pair's_order": {"agree": 1, "disagree": 0}, "mean_difference": 0.015, "mean_absolute_difference_as_percent_of_the_mean_size": 4.0, "mean_absolute_difference_in_changes_between_members_as_percent_of_their_mean_size": 38.5}, "ωB97M-V against r²SCAN+rVV10": {"on_each_member's_sign": {"agree": 2, "disagree": 0}, "on_each_pair's_order": {"agree": 1, "disagree": 0}, "mean_difference": 0.025, "mean_absolute_difference_as_percent_of_the_mean_size": 4.0, "mean_absolute_difference_in_changes_between_members_as_percent_of_their_mean_size": 38.5}, "CCSD(T) on a cluster against r²SCAN+rVV10": {"on_each_member's_sign": {"agree": 2, "disagree": 0}, "on_each_pair's_order": {"agree": 1, "disagree": 0}, "mean_difference": 0.105, "mean_absolute_difference_as_percent_of_the_mean_size": 16.8, "mean_absolute_difference_in_changes_between_members_as_percent_of_their_mean_size": 23.1}, "RPBE against r²SCAN+rVV10": {"on_each_member's_sign": {"agree": 2, "disagree": 0}, "on_each_pair's_order": {"agree": 1, "disagree": 0}, "mean_difference": 0.21, "mean_absolute_difference_as_percent_of_the_mean_size": 33.6, "mean_absolute_difference_in_changes_between_members_as_percent_of_their_mean_size": 0.0}}}, {"quantity": "the largest rise on the whole way from the reactants to the products, any desorption included, in eV", "methods_and_checks": ["Plane-wave PAW DFT on slabs in the DFT code, with no zero-point terms. A learned potential proposed the structures, r²SCAN+rVV10 converged them, and any other method is a single point on those. This sort of step missed our check against measurements. Against 4 measured apparent activation energies, of silanes with silica's OH and of water with Al–CH₃, with zero-point terms added, r²SCAN+rVV10 was off by 0.27 eV on average (31% of their mean size), and too low in 2. On the same structures the error was 0.26 eV (30%) in HSE06-D3(BJ), 0.28 eV (33%) in rev-vdW-DF2, 0.48 eV (56%) in RPBE. Of 5 differences over 0.3 eV between those cases, r²SCAN+rVV10 had the right sign in 3, and was off by 0.45 eV (55%) on average. One reference was measured in supercritical CO₂, and one is our slope through two measured rates. No barrier of a metal precursor, or on a nitride, was checked. As a rough test of energies, one molecule's ligand exchanges in r²SCAN+rVV10 released this share of a whole cycle's measured heat, which includes the film's condensation: 72% for Al₂O₃. RPBE has no dispersion term, so can put a state that dispersion binds, as it does a large adsorbed molecule, far too high. The methods' agreement is therefore also counted without it. A value “on a cluster” is a hybrid's on the slab, corrected to the named method on a cluster that is cut from it, and so isn't independent of that hybrid's."], "members": [{"member": "none", "r²SCAN+rVV10": 0.56, "CCSD(T) on a cluster": 0.68, "HSE06-D3(BJ)": 0.6, "rev-vdW-DF2": 0.6, "RPBE": 0.77, "ωB97M-V": 0.61}, {"member": "one H₂O from the gas, which passes the proton on", "note": "Its own record lists a doubt. Its barrier is out of a deeper well, in which a bond has already changed.", "r²SCAN+rVV10": 1.51, "CCSD(T) on a cluster": 1.11, "HSE06-D3(BJ)": 1.54, "rev-vdW-DF2": 1.3, "RPBE": 0.9, "ωB97M-V": 1.24}], "agreement": {"margin": 0.03, "all methods but CCSD(T) on a cluster and RPBE": {"on_each_member's_sign": {"agree": 2, "disagree": 0}, "on_each_pair's_order": {"agree": 1, "disagree": 0}}, "all methods": {"on_each_member's_sign": {"agree": 2, "disagree": 0}, "on_each_pair's_order": {"agree": 1, "disagree": 0}}, "HSE06-D3(BJ) against r²SCAN+rVV10": {"on_each_member's_sign": {"agree": 2, "disagree": 0}, "on_each_pair's_order": {"agree": 1, "disagree": 0}, "mean_difference": 0.035, "mean_absolute_difference_as_percent_of_the_mean_size": 3.4, "mean_absolute_difference_in_changes_between_members_as_percent_of_their_mean_size": 1.1}, "rev-vdW-DF2 against r²SCAN+rVV10": {"on_each_member's_sign": {"agree": 2, "disagree": 0}, "on_each_pair's_order": {"agree": 1, "disagree": 0}, "mean_difference": -0.085, "mean_absolute_difference_as_percent_of_the_mean_size": 12.1, "mean_absolute_difference_in_changes_between_members_as_percent_of_their_mean_size": 26.3}, "ωB97M-V against r²SCAN+rVV10": {"on_each_member's_sign": {"agree": 2, "disagree": 0}, "on_each_pair's_order": {"agree": 1, "disagree": 0}, "mean_difference": -0.11, "mean_absolute_difference_as_percent_of_the_mean_size": 15.5, "mean_absolute_difference_in_changes_between_members_as_percent_of_their_mean_size": 33.7}, "CCSD(T) on a cluster against r²SCAN+rVV10": {"on_each_member's_sign": {"agree": 2, "disagree": 0}, "on_each_pair's_order": {"agree": 1, "disagree": 0}, "mean_difference": -0.14, "mean_absolute_difference_as_percent_of_the_mean_size": 25.1, "mean_absolute_difference_in_changes_between_members_as_percent_of_their_mean_size": 54.7}, "RPBE against r²SCAN+rVV10": {"on_each_member's_sign": {"agree": 2, "disagree": 0}, "on_each_pair's_order": {"agree": 1, "disagree": 0}, "mean_difference": -0.2, "mean_absolute_difference_as_percent_of_the_mean_size": 39.6, "mean_absolute_difference_in_changes_between_members_as_percent_of_their_mean_size": 86.3}}}, {"quantity": "the saddle's energy from the gas, in eV", "methods_and_checks": ["Plane-wave PAW DFT on slabs in the DFT code, with no zero-point terms. A learned potential proposed the structures, r²SCAN+rVV10 converged them, and any other method is a single point on those. This sort of step missed our check against measurements. Against 4 measured apparent activation energies, of silanes with silica's OH and of water with Al–CH₃, with zero-point terms added, r²SCAN+rVV10 was off by 0.27 eV on average (31% of their mean size), and too low in 2. On the same structures the error was 0.26 eV (30%) in HSE06-D3(BJ), 0.28 eV (33%) in rev-vdW-DF2, 0.48 eV (56%) in RPBE. Of 5 differences over 0.3 eV between those cases, r²SCAN+rVV10 had the right sign in 3, and was off by 0.45 eV (55%) on average. One reference was measured in supercritical CO₂, and one is our slope through two measured rates. No barrier of a metal precursor, or on a nitride, was checked. As a rough test of energies, one molecule's ligand exchanges in r²SCAN+rVV10 released this share of a whole cycle's measured heat, which includes the film's condensation: 72% for Al₂O₃. RPBE has no dispersion term, so can put a state that dispersion binds, as it does a large adsorbed molecule, far too high. The methods' agreement is therefore also counted without it. A value “on a cluster” is a hybrid's on the slab, corrected to the named method on a cluster that is cut from it, and so isn't independent of that hybrid's."], "members": [{"member": "none", "r²SCAN+rVV10": -0.19, "CCSD(T) on a cluster": 0.02, "HSE06-D3(BJ)": -0.12, "rev-vdW-DF2": -0.09, "RPBE": 0.4, "ωB97M-V": -0.06}, {"member": "one H₂O from the gas, which passes the proton on", "note": "Its own record lists a doubt. Its barrier is out of a deeper well, in which a bond has already changed.", "r²SCAN+rVV10": -0.68, "CCSD(T) on a cluster": -0.41, "HSE06-D3(BJ)": -0.62, "rev-vdW-DF2": -0.56, "RPBE": 0.24, "ωB97M-V": -0.51}], "agreement": {"margin": 0.03, "all methods but CCSD(T) on a cluster and RPBE": {"on_each_member's_sign": {"agree": 2, "disagree": 0}, "on_each_pair's_order": {"agree": 1, "disagree": 0}}, "all methods": {"on_each_member's_sign": {"agree": 0, "disagree": 2}, "on_each_pair's_order": {"agree": 1, "disagree": 0}}, "HSE06-D3(BJ) against r²SCAN+rVV10": {"on_each_member's_sign": {"agree": 2, "disagree": 0}, "on_each_pair's_order": {"agree": 1, "disagree": 0}, "mean_difference": 0.065, "mean_absolute_difference_as_percent_of_the_mean_size": 14.9, "mean_absolute_difference_in_changes_between_members_as_percent_of_their_mean_size": 2.0}, "rev-vdW-DF2 against r²SCAN+rVV10": {"on_each_member's_sign": {"agree": 2, "disagree": 0}, "on_each_pair's_order": {"agree": 1, "disagree": 0}, "mean_difference": 0.11, "mean_absolute_difference_as_percent_of_the_mean_size": 25.3, "mean_absolute_difference_in_changes_between_members_as_percent_of_their_mean_size": 4.1}, "ωB97M-V against r²SCAN+rVV10": {"on_each_member's_sign": {"agree": 2, "disagree": 0}, "on_each_pair's_order": {"agree": 1, "disagree": 0}, "mean_difference": 0.15, "mean_absolute_difference_as_percent_of_the_mean_size": 34.5, "mean_absolute_difference_in_changes_between_members_as_percent_of_their_mean_size": 8.2}, "CCSD(T) on a cluster against r²SCAN+rVV10": {"on_each_member's_sign": {"agree": 1, "disagree": 0, "too_close_to_tell": 1}, "on_each_pair's_order": {"agree": 1, "disagree": 0}, "mean_difference": 0.24, "mean_absolute_difference_as_percent_of_the_mean_size": 55.2, "mean_absolute_difference_in_changes_between_members_as_percent_of_their_mean_size": 12.2}, "RPBE against r²SCAN+rVV10": {"on_each_member's_sign": {"agree": 0, "disagree": 2}, "on_each_pair's_order": {"agree": 1, "disagree": 0}, "mean_difference": 0.755, "mean_absolute_difference_as_percent_of_the_mean_size": 173.6, "mean_absolute_difference_in_changes_between_members_as_percent_of_their_mean_size": 67.3}}}, {"quantity": "the adsorption energy, in eV", "methods_and_checks": ["Plane-wave PAW DFT on slabs in the DFT code, with no zero-point terms. A learned potential proposed the structures, r²SCAN+rVV10 converged them, and any other method is a single point on those. This sort of step missed our check against measurements. Against 4 measured apparent activation energies, of silanes with silica's OH and of water with Al–CH₃, with zero-point terms added, r²SCAN+rVV10 was off by 0.27 eV on average (31% of their mean size), and too low in 2. On the same structures the error was 0.26 eV (30%) in HSE06-D3(BJ), 0.28 eV (33%) in rev-vdW-DF2, 0.48 eV (56%) in RPBE. Of 5 differences over 0.3 eV between those cases, r²SCAN+rVV10 had the right sign in 3, and was off by 0.45 eV (55%) on average. One reference was measured in supercritical CO₂, and one is our slope through two measured rates. No barrier of a metal precursor, or on a nitride, was checked. As a rough test of energies, one molecule's ligand exchanges in r²SCAN+rVV10 released this share of a whole cycle's measured heat, which includes the film's condensation: 72% for Al₂O₃. RPBE has no dispersion term, so can put a state that dispersion binds, as it does a large adsorbed molecule, far too high. The methods' agreement is therefore also counted without it. A value “on a cluster” is a hybrid's on the slab, corrected to the named method on a cluster that is cut from it, and so isn't independent of that hybrid's."], "members": [{"member": "none", "r²SCAN+rVV10": -0.74, "CCSD(T) on a cluster": -0.65, "HSE06-D3(BJ)": -0.72, "rev-vdW-DF2": -0.69, "RPBE": -0.37, "ωB97M-V": -0.68}, {"member": "one H₂O from the gas, which passes the proton on", "note": "Its own record lists a doubt. Its barrier is out of a deeper well, in which a bond has already changed.", "r²SCAN+rVV10": -1.32, "CCSD(T) on a cluster": -1.19, "HSE06-D3(BJ)": -1.27, "rev-vdW-DF2": -1.24, "RPBE": -0.66, "ωB97M-V": -1.2}], "agreement": {"margin": 0.03, "all methods but CCSD(T) on a cluster and RPBE": {"on_each_member's_sign": {"agree": 2, "disagree": 0}, "on_each_pair's_order": {"agree": 1, "disagree": 0}}, "all methods": {"on_each_member's_sign": {"agree": 2, "disagree": 0}, "on_each_pair's_order": {"agree": 1, "disagree": 0}}, "HSE06-D3(BJ) against r²SCAN+rVV10": {"on_each_member's_sign": {"agree": 2, "disagree": 0}, "on_each_pair's_order": {"agree": 1, "disagree": 0}, "mean_difference": 0.035, "mean_absolute_difference_as_percent_of_the_mean_size": 3.4, "mean_absolute_difference_in_changes_between_members_as_percent_of_their_mean_size": 5.2}, "rev-vdW-DF2 against r²SCAN+rVV10": {"on_each_member's_sign": {"agree": 2, "disagree": 0}, "on_each_pair's_order": {"agree": 1, "disagree": 0}, "mean_difference": 0.065, "mean_absolute_difference_as_percent_of_the_mean_size": 6.3, "mean_absolute_difference_in_changes_between_members_as_percent_of_their_mean_size": 5.2}, "ωB97M-V against r²SCAN+rVV10": {"on_each_member's_sign": {"agree": 2, "disagree": 0}, "on_each_pair's_order": {"agree": 1, "disagree": 0}, "mean_difference": 0.09, "mean_absolute_difference_as_percent_of_the_mean_size": 8.7, "mean_absolute_difference_in_changes_between_members_as_percent_of_their_mean_size": 10.3}, "CCSD(T) on a cluster against r²SCAN+rVV10": {"on_each_member's_sign": {"agree": 2, "disagree": 0}, "on_each_pair's_order": {"agree": 1, "disagree": 0}, "mean_difference": 0.11, "mean_absolute_difference_as_percent_of_the_mean_size": 10.7, "mean_absolute_difference_in_changes_between_members_as_percent_of_their_mean_size": 6.9}, "RPBE against r²SCAN+rVV10": {"on_each_member's_sign": {"agree": 2, "disagree": 0}, "on_each_pair's_order": {"agree": 1, "disagree": 0}, "mean_difference": 0.515, "mean_absolute_difference_as_percent_of_the_mean_size": 50.0, "mean_absolute_difference_in_changes_between_members_as_percent_of_their_mean_size": 50.0}}}, {"quantity": "the reaction energy, in eV", "methods_and_checks": ["Plane-wave PAW DFT on slabs in the DFT code, with no zero-point terms. A learned potential proposed the structures, r²SCAN+rVV10 converged them, and any other method is a single point on those. This sort of step missed our check against measurements. Against 4 measured apparent activation energies, of silanes with silica's OH and of water with Al–CH₃, with zero-point terms added, r²SCAN+rVV10 was off by 0.27 eV on average (31% of their mean size), and too low in 2. On the same structures the error was 0.26 eV (30%) in HSE06-D3(BJ), 0.28 eV (33%) in rev-vdW-DF2, 0.48 eV (56%) in RPBE. Of 5 differences over 0.3 eV between those cases, r²SCAN+rVV10 had the right sign in 3, and was off by 0.45 eV (55%) on average. One reference was measured in supercritical CO₂, and one is our slope through two measured rates. No barrier of a metal precursor, or on a nitride, was checked. As a rough test of energies, one molecule's ligand exchanges in r²SCAN+rVV10 released this share of a whole cycle's measured heat, which includes the film's condensation: 72% for Al₂O₃. RPBE has no dispersion term, so can put a state that dispersion binds, as it does a large adsorbed molecule, far too high. The methods' agreement is therefore also counted without it. A value “on a cluster” is a hybrid's on the slab, corrected to the named method on a cluster that is cut from it, and so isn't independent of that hybrid's."], "members": [{"member": "none", "r²SCAN+rVV10": -0.46, "CCSD(T) on a cluster": -0.48, "HSE06-D3(BJ)": -0.31, "rev-vdW-DF2": -0.45, "RPBE": -0.34, "ωB97M-V": -0.45}, {"member": "one H₂O from the gas, which passes the proton on", "note": "Its own record lists a doubt. Its barrier is out of a deeper well, in which a bond has already changed.", "r²SCAN+rVV10": -0.46, "HSE06-D3(BJ)": -0.31, "rev-vdW-DF2": -0.44, "RPBE": -0.34, "ωB97M-V": -0.45}], "agreement": {"margin": 0.03, "all methods but CCSD(T) on a cluster and RPBE": {"on_each_member's_sign": {"agree": 2, "disagree": 0}, "on_each_pair's_order": {"agree": 0, "disagree": 0, "too_close_to_tell": 1}}, "all methods": {"on_each_member's_sign": {"agree": 2, "disagree": 0}, "on_each_pair's_order": {"agree": 0, "disagree": 0, "too_close_to_tell": 1}}, "HSE06-D3(BJ) against r²SCAN+rVV10": {"on_each_member's_sign": {"agree": 2, "disagree": 0}, "on_each_pair's_order": {"agree": 0, "disagree": 0, "too_close_to_tell": 1}, "mean_difference": 0.15, "mean_absolute_difference_as_percent_of_the_mean_size": 32.6, "mean_absolute_difference_in_changes_between_members_as_percent_of_their_mean_size": null}, "rev-vdW-DF2 against r²SCAN+rVV10": {"on_each_member's_sign": {"agree": 2, "disagree": 0}, "on_each_pair's_order": {"agree": 0, "disagree": 0, "too_close_to_tell": 1}, "mean_difference": 0.015, "mean_absolute_difference_as_percent_of_the_mean_size": 3.3, "mean_absolute_difference_in_changes_between_members_as_percent_of_their_mean_size": null}, "ωB97M-V against r²SCAN+rVV10": {"on_each_member's_sign": {"agree": 2, "disagree": 0}, "on_each_pair's_order": {"agree": 0, "disagree": 0, "too_close_to_tell": 1}, "mean_difference": 0.01, "mean_absolute_difference_as_percent_of_the_mean_size": 2.2, "mean_absolute_difference_in_changes_between_members_as_percent_of_their_mean_size": null}, "RPBE against r²SCAN+rVV10": {"on_each_member's_sign": {"agree": 2, "disagree": 0}, "on_each_pair's_order": {"agree": 0, "disagree": 0, "too_close_to_tell": 1}, "mean_difference": 0.12, "mean_absolute_difference_as_percent_of_the_mean_size": 26.1, "mean_absolute_difference_in_changes_between_members_as_percent_of_their_mean_size": null}}}]}